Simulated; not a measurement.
{"formula": "InGaF4", "space_group": "Cmcm", "property": "refractive index and optical absorption", "method": {"name": "r²SCAN by independent particles, moved to HSE06's gap, without excitons, local fields, phonons or spin–orbit coupling", "program": "dft", "known_error": "In our tests on 54 crystals with direct gaps over 1.2 eV, it missed the refractive index measured below the gap by 3% on average, while Abbe numbers were about a quarter too high, and absorption near the edge was often only half the measured."}, "notes": ["The onsets share the error of HSE06's gap. In our tests on 31 oxides and halides of Zn, Cd, Ga, In, Ge, Sn or Sb, HSE06's gap was nearly always narrower than the measured one, by 0.55 eV on average.", "Coordinates of k are in the reciprocal axes of the conventional cell.", "The remaining notes are on the crystal's structure and ground state.", "The gap of a halide in r²SCAN is typically 25 to 35% too narrow, by our tests."], "structure": {"cell": {"a": 3.829, "b": 13.172, "c": 7.503}, "sites": [["In", "4c", 0, 0.2729, 0.25], ["Ga", "4a", 0, 0, 0], ["F", "4b", 0, 0.5, 0], ["F", "4c", 0, 0.0336, 0.25], ["F", "8f", 0, 0.1372, 0.5527]], "relaxed_in": "r²SCAN", "starting_structure": "a calculated one, made by putting other elements into a structure from the Materials Project or the Crystallography Open Database and relaxing it with the learned potential PET-OMat"}, "values": {"refractive_index_at_long_wavelengths": 1.75, "electronic_permittivity": 3.07, "refractive_index_at_589_nm": 1.82, "refractive_index_at_589_nm_by_polarisation": {"along a": 1.92, "along b": 1.75, "along c": 1.78}, "birefringence_at_long_wavelengths": 0.117, "birefringence_at_589_nm": 0.168, "abbe_number": 15, "onset_of_direct_absorption_at_1_per_μm_eV": 4.13, "onset_above_band_gap_eV": 0.47, "onset_of_direct_absorption_at_10_per_μm_eV": 4.13, "direct_absorption_at_589_nm_per_μm": 0, "efficiency_of_an_ideal_solar_cell_0.5_μm_thick_by_direct_absorption_percent": 0.0}, "ground_state": {"method": "r²SCAN", "program": "dft", "energy_above_hull_meV_per_atom": 29, "magnetic_order": "none"}, "notes_on_the_results": {"notes": ["Every transition is moved up by 0.60 eV, which makes the least direct gap 4.13 eV, as in HSE06. The band gap in HSE06 is 3.66 eV, and without phonons nothing is absorbed between the two.", "The transition across r²SCAN's least direct gap, at a point near k = (0.5, 0.08, 0.39), is weak: its Kane energy 2|p|²/m is 0.05 eV, as a mean over polarisations (0.13 along a, 0.03 along b and 0.00 along c). The first transition at that point whose mean Kane energy is 1 eV or more lies 0.04 eV higher. But absorption is strong just above that gap, so the transition across the least direct gap doesn't describe the edge.", "The polarisations' onsets lie close together: their spread, from where one reaches 1 per μm to where all do, is 0.07 eV.", "Up to 11 eV, the mean ε₂, smoothed, has peaks of 4.5 at 4.3 eV, 3.2 at 5.3 eV, 3.6 at 6.5 eV and 1.6 at 8.5 eV.", "The remaining notes are on the crystal's structure and ground state.", "The crystal lies 29 meV per atom above another structure of this formula, one from OQMD in space group C2/c."]}, "run_times": {"this_property": ["HSE06 single point with band energies (12 atoms, 48 k-points, bands at 3 k-points): 11 s on 16 vCPUs (AMD EPYC).", "r²SCAN single point with independent-particle optics, 2 runs (12 atoms, 96 k-points): 17 s (1 k-point for the optics, 23 empty bands) and 2.9 min (40 empty bands) on 4 vCPUs (AMD EPYC).", "Together these used 16 vCPU-minutes."]}}